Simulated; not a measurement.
{"formula": "Y3FeZn", "space_group": "C2/m", "property": "electric field gradients and quadrupole couplings", "method": {"name": "r²SCAN", "program": "dft", "known_error": "In our tests on 74 crystals, none a known magnet or with a U, 83 quadrupole couplings lay typically 10% from the measured ones, but small ones can be far off, and in four salts with nearly degenerate d orbitals Fe's Mössbauer splittings were mostly 1.6 to 3 times too large."}, "notes": ["The gradients are for atoms at rest. Vzz is the tensor's principal value of largest size. A coupling is the size of eQVzz/h, for the isotope's tabulated quadrupole moment Q (Stone, IAEA, INDC(NDS)-0833, 2021). A site's number counts its element's sites in the structure's order.", "The gradients are those of the magnetic state, whose order, uneven filling of the orbitals or slight distortion can give a site a gradient or an asymmetry that the structure's symmetry forbids. Where it makes a site's atoms differ, the largest is given. An NQR line leaves out the hyperfine field of that order, which would split it.", "The remaining notes are on the crystal's structure and ground state.", "r²SCAN puts the magnetic metals Cr, Fe and Co too low in energy beside many of their compounds, so one that has been made can seem unstable, most of all where that element is among its competing phases.", "r²SCAN can give a metal moments that are too large, or that the real one lacks, and can choose the wrong order."], "caution": "Some of these results are doubtful; see the notes after them.", "values": {"sites": {"Y1": {"Vzz_1e21_V_per_m2": -3.03, "asymmetry": 0.38}, "Y2": {"Vzz_1e21_V_per_m2": 3.35, "asymmetry": 0.62}, "Y3": {"Vzz_1e21_V_per_m2": 3.98, "asymmetry": 0.76}, "Fe": {"Vzz_1e21_V_per_m2": -1.95, "asymmetry": 0.82}, "Zn": {"Vzz_1e21_V_per_m2": 3.87, "asymmetry": 0.27, "Vzz_axis": "along b", "isotope": "67Zn", "quadrupole_coupling_size_MHz": 11.4, "highest_NQR_line_MHz": 3.37}}}, "structure": {"cell": {"a": 15.94, "b": 3.71, "c": 8.476, "beta": 87.76}, "sites": [["Y", "4i", 0.0667, 0, 0.194], ["Y", "4i", 0.2264, 0, 0.8164], ["Y", "4i", 0.4015, 0, 0.4421], ["Fe", "4i", 0.2204, 0, 0.4337], ["Zn", "4i", 0.4219, 0, 0.084]], "relaxed_in": "r²SCAN", "starting_structure": "a calculated one from the Alexandria database"}, "ground_state": {"method": "r²SCAN", "program": "dft", "energy_above_hull_meV_per_atom": 92, "magnetic_order": "ferromagnetic"}, "notes_on_the_results": {"notes": ["At Y1, Y2, Y3 and Fe, a coarser mesh of k-points may change the gradient by up to a quarter, or by 0.04 × 10²¹ V/m² where it is small.", "Where the asymmetry is near 1, Vzz's sign and axis say little."]}, "run_times": {"this_property": ["r²SCAN single point with electric field gradients, 2 runs (10 atoms, spin-polarised): 1.8 min (800 k-points) and 2.3 min (1,800 k-points) on 16 vCPUs (AMD EPYC)."]}}